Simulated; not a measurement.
{"fragment": "cyclo[CH2CH2CH2CHCHCH]", "formula": "C6H9", "face": "Mo₃Si(110)", "about": "Part of a network of reactions for the thermal atomic layer deposition of Mo3Si on itself. The slab was cut from the crystal at rev-vdW-DF2's lattice (a = 4.891 Å), and is 6.7 Å thick, with its lowest 44% of atoms held and Si outermost. In rev-vdW-DF2 it had the lowest surface energy of 15 endings of 5 low-index faces that aren't polar, each in its smallest cell, at chemical potentials midway between those of the film's equilibria with its two neighbouring solids. In rev-vdW-DF2's tests of this slab with Cl, CO and an adatom, a finer k-mesh than the energies' moved an energy of adsorption by up to 0.008 eV (0.5%), a wider cell (where the site was the same) by 0.005 eV (0.3%), and more held layers by 0.05 eV (3.1%), where the percentages are of those energies' mean size.", "method": "Plane-wave PAW DFT. rev-vdW-DF2 made the structures and vibrations, from starts that learned potentials proposed, and r²SCAN+rVV10, optB88-vdW and RPBE are single points on those structures. optB88-vdW is close kin to rev-vdW-DF2, so their agreement shows little, and RPBE has no dispersion, so it binds large fragments too weakly. A star marks what is adsorbed. Each fragment is alone in its cell on a clean face, where a film that grows is crowded and rough. Energies are electronic, with no zero-point energy unless they say so. The slab is Mo48Si24, with its lowest 32 atoms held, in a cell of 1.35 nm² by 25 Å, with a dipole correction. Its k-mesh is 2×2 shifted for structures and 3×3 shifted for energies, which are extrapolated from a Gaussian smearing of 0.2 eV. Each energy had a search for lower electronic states. rev-vdW-DF2's also tested for a magnet, and the other methods have spin only where it found one. Free molecules and solids were relaxed in rev-vdW-DF2 too, in cells and meshes of their own, and each method has one cutoff for them and the slab. Atoms count as bonded within 1.22 times the sum of their covalent radii plus 0.1 Å, and hollows of different stacking aren't told apart. Wavenumbers are with the slab held still, so by the reduced mass the stretch of a bond to one of its atoms is too low, by up to about half where that atom is much the lighter.", "search": "The learned potential PET-MAD relaxed 112 starts, which were made by docking it at random sites. It then tried 96 changes to the lowest. Another learned potential relaxed 144 more starts. DFT relaxed 5 of the proposed structures.", "known_errors": ["Against 9 binding energies of H, O and small molecules on Ru, Rh and Ir, derived from measurements, the mean absolute error was 0.33 eV (29% of the mean size) in rev-vdW-DF2, 0.49 (43%) in r²SCAN+rVV10, 0.33 (29%) in optB88-vdW and 0.29 (25%) in RPBE. In rev-vdW-DF2, all of them were too strong. RPBE's error is mostly that of NH₃ and two alkanes, which it binds too weakly or not at all. In rev-vdW-DF2, 7 differences between them of over 0.2 eV (0.61 on average) were 25% off, and 100% had the right sign. So rev-vdW-DF2 missed our pass mark (0.2 eV and 25%, with differences under 50% off and 85% right in sign). Trends between faces are barely tested. No measured case had a halogen, a precursor or a large ligand, or was on Mo or a compound.", "A random 75 early fragments were searched again, about three times as hard and from another seed. In rev-vdW-DF2 that found a state over 0.1 eV lower (3% of a mean formation energy) in 6 of them, by at most 0.8 eV. The larger ones among them had had about 50 to 65 starts on PET-MAD, where later ones have 112."], "first_starts_that_became_something_else_on_PET-MAD": {"[CH]1[CH]2[CH2][CH2][CH2][CH]12*": 5, "cyclo[CCHCH2CH2CH2CH]* + H*": 1}, "formation_energy_eV": {"reaction": "6 CH4(g) → cyclo[CH2CH2CH2CHCHCH]* + 7.5 H2(g)", "rev-vdW-DF2": 4.59, "r²SCAN+rVV10": 5.26, "optB88-vdW": 4.56, "RPBE": 6.56, "range": "2.00 eV, 38% of their mean size (0.70 eV without RPBE)", "signs": "agree"}, "in_rev-vdW-DF2": {"bonded": "C to 1 Mo; C to 1 Si", "bonds_to_the_slab_Å": {"C1–Mo(s)": [2.66], "C14–Si(s)": [1.95]}, "own_bonds_Å": {"C1–C3": 1.37, "C3–C5": 1.5, "C5–C8": 1.52, "C8–C11": 1.53, "C1–C14": 1.49, "C11–C14": 1.53}, "bader_charge_e": -0.6, "bader_charges_e": {"C1": -0.13, "C3": -0.1, "C5": 0.04, "C8": 0.04, "C11": 0.05, "C14": -0.55}, "work_function_eV": {"clean": 4.7, "with_it": 4.14}, "d_band_centre_of_the_bonded_atoms_when_clean_eV": -0.28, "largest_move_of_a_slab_atom_Å": 0.13, "poses_and_their_eV_above_it_on_the_structures_mesh": [["C to 1 Mo; C to 1 Si", 0.0], ["C to 1 Mo; C to 1 Si", 0.18], ["C to 1 Si", 0.22], ["C to 1 Mo (×2); C to 1 Si", 0.27], ["C to 1 Mo; C to 1 Mo and 1 Si; C to 1 Si", 0.31]], "structure_Å": "C1 0.00 0.00 1.94; H2 0.99 0.37 1.67; C3 -0.14 -1.31 2.32; H4 0.74 -1.95 2.36; C5 -1.38 -1.81 3.02; H6 -1.12 -1.88 4.10; H7 -1.61 -2.84 2.71; C8 -2.59 -0.91 2.84; H9 -3.38 -1.18 3.56; H10 -3.04 -1.10 1.83; C11 -2.25 0.58 2.95; H12 -1.93 0.80 3.98; H13 -3.15 1.19 2.75; C14 -1.12 0.98 1.99; H15 -0.75 2.00 2.19; Mo(s) 0.00 -1.07 -0.49; Si(s) -1.62 0.98 0.10"}, "run_times": ["a search for a fragment's poses with the learned potential PET-MAD (87 atoms): 672 s on 16 vCPUs (AMD EPYC).", "relaxations with a learned potential, and not DFT (87 atoms): 21 s on one shared H100.", "rev-vdW-DF2 relaxation of a slab, 6 runs (72 to 87 atoms): 31 to 332 s each on 16 vCPUs (AMD EPYC, Intel Xeon).", "rev-vdW-DF2 single point on a slab, with a search for lower electronic states, 3 runs (72 to 87 atoms): 15 to 271 s each on 16 vCPUs (AMD EPYC).", "r²SCAN+rVV10 single point on a slab, with a search for lower electronic states, 2 runs (72 to 87 atoms): 108 to 328 s each on 16 vCPUs (AMD EPYC, Intel Xeon).", "optB88-vdW single point on a slab, with a search for lower electronic states, 2 runs (72 to 87 atoms): 43 to 171 s each on 16 vCPUs (AMD EPYC, Intel Xeon).", "RPBE single point on a slab, with a search for lower electronic states, 2 runs (72 to 87 atoms): 35 to 59 s each on 16 vCPUs (AMD EPYC, Intel Xeon).", "rev-vdW-DF2 force constants of an adsorbate by finite differences in the DFT code, 3 runs (87 atoms): 393 to 2,223 s each on 16 vCPUs (AMD EPYC, Intel Xeon)."]}